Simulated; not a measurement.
{"formula": "Cs3RbK2H6", "space_group": "C2/m", "property": "spin–orbit splittings at the band edges", "method": {"name": "r²SCAN with spin–orbit coupling", "program": "dft", "known_error": "In our tests on 11 semiconductors with no atom heavier than tellurium, r²SCAN's split-off energies were typically 5% under the measured ones (in Carrier and Wei, arXiv:cond-mat/0403409), while its gaps are usually too narrow, and its spin splittings have had only one test against measurement (Sakano et al., arXiv:1205.3005)."}, "notes": ["The bands, and so the gap, were made self-consistent with spin–orbit coupling, with no atom moved.", "The crystal has an inversion, which with time reversal keeps every level twofold, so no band's spins are split.", "Coordinates of k are in the reciprocal axes of the conventional cell.", "The remaining notes are on the crystal's structure and ground state.", "The gap in r²SCAN+rVV10 is typically 20 to 30% too narrow, by our tests."], "structure": {"cell": {"a": 18.596, "b": 4.215, "c": 8.563, "beta": 104.41}, "sites": [["Cs", "2a", 0, 0, 0], ["Cs", "4i", 0.334, 0, 0.6684], ["Rb", "2c", 0, 0, 0.5], ["K", "4i", 0.332, 0, 0.164], ["H", "4i", 0.1645, 0, 0.6015], ["H", "4i", 0.1732, 0, 0.068], ["H", "4i", 0.4922, 0, 0.2561]], "relaxed_in": "r²SCAN+rVV10", "starting_structure": "a calculated one from the Alexandria database"}, "values": {"r²SCAN_gap_without_the_coupling_eV": 2.84, "r²SCAN_gap_with_the_coupling_eV": 2.84, "valence_top_at": "Γ", "conduction_bottom_at": "zone-boundary point k = (1, 0, 0)", "valence_spin_splitting_meV": 0, "valence_spin_splitting_coefficient_α_eV_Å": 0, "conduction_spin_splitting_meV": 0, "conduction_spin_splitting_coefficient_α_eV_Å": 0}, "ground_state": {"method": "r²SCAN+rVV10", "program": "dft", "energy_above_hull_meV_per_atom": 16, "magnetic_order": "none"}, "notes_on_the_results": {"notes": ["Without the coupling, neither edge is a threefold level that lies clear of the other bands, so no split-off energy is given."]}, "run_times": {"this_property": ["r²SCAN single point, 2 runs (12 atoms): 10 s (36 k-points) and 13 s (135 k-points) on 4 vCPUs (Intel Xeon).", "r²SCAN single point with band energies (12 atoms, 36 k-points, bands at 65 k-points): 14 s on 16 vCPUs (Intel Xeon).", "r²SCAN single point with band energies (12 atoms, 36 k-points, bands at 33 k-points): 14 s on 4 vCPUs (Intel Xeon).", "r²SCAN+SOC single point with band energies (12 atoms, 36 k-points, with a search for the band edges over many further k-points): 11 s on 16 vCPUs (Intel Xeon).", "Together these used 9.1 vCPU-minutes."]}}